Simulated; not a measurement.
{"fragment": "SiCl4", "formula": "SiCl4", "face": "ZrSi₂(021)", "about": "Part of a network of reactions for the thermal atomic layer deposition of ZrSi2 on itself. The slab was cut from the crystal at rev-vdW-DF2's lattice (a = 3.698, b = 14.789, c = 3.674 Å), and is 8.9 Å thick, with its lowest 56% of atoms held and Si outermost. In rev-vdW-DF2 it had the lowest surface energy, by only 2.8%, of 36 endings of 9 low-index faces that aren't polar, each in its smallest cell, at chemical potentials midway between those of the film's equilibria with its two neighbouring solids. In rev-vdW-DF2's tests of this slab with Cl, CO and an adatom, a finer k-mesh than the energies' moved an energy of adsorption by up to 0.02 eV (1.3%), a wider cell (where the site was the same) by 0.03 eV (2.3%), and more held layers by 0.10 eV (7.1%), where the percentages are of those energies' mean size. By rev-vdW-DF2's static energies this ending would take up more Si even at the film's Si-poor limit, so a lone fragment here binds to a face that would probably be partly covered.", "method": "Plane-wave PAW DFT. rev-vdW-DF2 made the structures and vibrations, from starts that learned potentials proposed, and r²SCAN+rVV10, optB88-vdW and RPBE are single points on those structures. optB88-vdW is close kin to rev-vdW-DF2, so their agreement shows little, and RPBE has no dispersion, so it binds large fragments too weakly. A star marks what is adsorbed. Each fragment is alone in its cell on a clean face, where a film that grows is crowded and rough. Energies are electronic, with no zero-point energy unless they say so. The slab is Zr18Si36, with its lowest 30 atoms held, in a cell of 0.92 nm² by 27.5 Å, with a dipole correction. Its k-mesh is 2×2 shifted for structures and 3×3 for energies, which are extrapolated from a Gaussian smearing of 0.2 eV. Each energy had a search for lower electronic states. rev-vdW-DF2's also tested for a magnet, and the other methods have spin only where it found one. Free molecules and solids were relaxed in rev-vdW-DF2 too, in cells and meshes of their own, and each method has one cutoff for them and the slab. Atoms count as bonded within 1.22 times the sum of their covalent radii plus 0.1 Å, and hollows of different stacking aren't told apart. Wavenumbers are with the slab held still, so by the reduced mass the stretch of a bond to one of its atoms is too low, by up to about half where that atom is much the lighter.", "search": "The learned potential PET-MAD relaxed 112 starts, which were made by bringing the free molecule down onto the face, so a form that lies behind a barrier isn't among them. It then tried 96 changes to the lowest. Another learned potential relaxed 144 more starts. DFT relaxed 5 of the proposed structures.", "known_errors": ["Against 9 binding energies of H, O and small molecules on Ru, Rh and Ir, derived from measurements, the mean absolute error was 0.33 eV (29% of the mean size) in rev-vdW-DF2, 0.49 (43%) in r²SCAN+rVV10, 0.33 (29%) in optB88-vdW and 0.29 (25%) in RPBE. In rev-vdW-DF2, all of them were too strong. RPBE's error is mostly that of NH₃ and two alkanes, which it binds too weakly or not at all. In rev-vdW-DF2, 7 differences between them of over 0.2 eV (0.61 on average) were 25% off, and 100% had the right sign. So rev-vdW-DF2 missed our pass mark (0.2 eV and 25%, with differences under 50% off and 85% right in sign). Trends between faces are barely tested. No measured case had a halogen, a precursor or a large ligand, or was on Mo or a compound.", "A random 75 early fragments were searched again, about three times as hard and from another seed. In rev-vdW-DF2 that found a state over 0.1 eV lower (3% of a mean formation energy) in 6 of them, by at most 0.8 eV. The larger ones among them had had about 50 to 65 starts on PET-MAD, where later ones have 112."], "adsorption_energy_eV": {"reaction": "SiCl4(g) → SiCl4*", "rev-vdW-DF2": -0.36, "r²SCAN+rVV10": -0.38, "optB88-vdW": -0.47, "RPBE": 0.21, "range": "0.68 eV, 192% of their mean size (0.11 eV without RPBE)", "signs": "differ, but only by RPBE's"}, "formation_energy_eV": {"reaction": "4 HCl(g) + SiH4(g) → SiCl4* + 4 H2(g)", "rev-vdW-DF2": -3.52, "r²SCAN+rVV10": -3.7, "optB88-vdW": -3.73, "RPBE": -2.54, "range": "1.19 eV, 35% of their mean size (0.21 eV without RPBE)", "signs": "agree"}, "desorption": {"about": "Whole, by detailed balance with an ideal gas, assuming that every collision sticks with no barrier, on 15 sites a nm². It may react sooner. The adsorbate's atoms vibrate harmonically on a rigid slab, with imaginary modes and those under 50 cm⁻¹ raised to that, which understates the entropy of what is loosely bound.", "°C": [200, 300, 400], "rev-vdW-DF2_zero_point_change_on_adsorbing_eV": 0.02, "free_energy_of_adsorption_at_10_Pa_eV": {"rev-vdW-DF2": [0.81, 1.04, 1.27], "r²SCAN+rVV10": [0.79, 1.02, 1.25], "optB88-vdW": [0.7, 0.93, 1.15]}, "log10_rate_constant_per_s": {"rev-vdW-DF2": [12.4, 12.9, 13.2], "r²SCAN+rVV10": [12.3, 12.8, 13.1], "optB88-vdW": [11.2, 11.9, 12.4], "range": [1.2, 1.0, 0.8]}, "unbound_at_this_structure_or_too_weakly_bound_for_a_rate_in": ["RPBE"]}, "in_rev-vdW-DF2": {"bonded": "no bond to the slab", "bonds_to_the_slab_Å": "none, and the nearest contact is 3.83 Å", "own_bonds_Å": {"Cl1–Si2": 2.04, "Si2–Cl3": 2.04, "Si2–Cl4": 2.04, "Si2–Cl5": 2.04}, "bader_charge_e": -0.06, "bader_charges_e": {"Cl1": -0.72, "Si2": 2.86, "Cl3": -0.73, "Cl4": -0.74, "Cl5": -0.73}, "work_function_eV": {"clean": 4.95, "with_it": 4.83}, "largest_move_of_a_slab_atom_Å": 0.03, "wavenumbers_cm-1": "1i 9 17 29 30 35 138 139 203 206 206 393 573 580 593", "structure_Å": "Cl1 0.00 0.00 5.67; Si2 -0.06 0.19 3.65; Cl3 1.38 1.50 3.05; Cl4 0.27 -1.63 2.79; Cl5 -1.90 0.88 3.09"}, "run_times": ["a search for a fragment's poses with the learned potential PET-MAD (59 atoms): 300 s on 16 vCPUs (Intel Xeon).", "relaxations with a learned potential, and not DFT (59 atoms): 21 s on one shared H100.", "rev-vdW-DF2 relaxation of a slab, 6 runs (54 to 59 atoms): 18 to 234 s each on 16 vCPUs (AMD EPYC, Intel Xeon).", "rev-vdW-DF2 single point on a slab, with a search for lower electronic states, 3 runs (54 to 59 atoms): 10 to 330 s each on 16 vCPUs (AMD EPYC, Intel Xeon).", "r²SCAN+rVV10 single point on a slab, with a search for lower electronic states, 2 runs (54 to 59 atoms): 73 to 227 s each on 16 vCPUs (AMD EPYC, Intel Xeon).", "optB88-vdW single point on a slab, with a search for lower electronic states, 2 runs (54 to 59 atoms): 37 to 75 s each on 16 vCPUs (AMD EPYC, Intel Xeon).", "RPBE single point on a slab, with a search for lower electronic states, 2 runs (54 to 59 atoms): 37 to 42 s each on 16 vCPUs (Intel Xeon).", "rev-vdW-DF2 force constants of an adsorbate by finite differences in the DFT code (59 atoms): 463 s on 16 vCPUs (Intel Xeon)."]}